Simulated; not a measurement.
{"fragment": "cyclo[CH(CH(CH3)2)CH2CH2CH(CH3)CH2CH2]", "formula": "C10H20", "face": "Ru(10-11)", "about": "Part of a network of reactions for the thermal atomic layer deposition of Ru on itself. The slab was cut from the crystal at rev-vdW-DF2's lattice (a = 2.711, c = 4.276 Å), and is 6.5 Å thick, with its lowest 50% of atoms held. In rev-vdW-DF2 its surface energy is 10% above that of the lowest face that was tried, (0001). In rev-vdW-DF2's tests of this slab with Cl, CO and an adatom, a finer k-mesh than the energies' moved an energy of adsorption by up to 0.02 eV (1.0%), a wider cell (where the site was the same) by 0.008 eV (0.4%), and more held layers by 0.09 eV (4.8%), where the percentages are of those energies' mean size.", "method": "Plane-wave PAW DFT. rev-vdW-DF2 made the structures and vibrations, from starts that learned potentials proposed, and r²SCAN+rVV10, optB88-vdW and RPBE are single points on those structures. optB88-vdW is close kin to rev-vdW-DF2, so their agreement shows little, and RPBE has no dispersion, so it binds large fragments too weakly. A star marks what is adsorbed. Each fragment is alone in its cell on a clean face, where a film that grows is crowded and rough. Energies are electronic, with no zero-point energy unless they say so. The slab is Ru96, with its lowest 48 atoms held, in a cell of 1.59 nm² by 25 Å, with a dipole correction. Its k-mesh is 2×2 shifted for structures and 2×2 shifted for energies, which are extrapolated from a Gaussian smearing of 0.2 eV. Each energy had a search for lower electronic states. rev-vdW-DF2's also tested for a magnet, and the other methods have spin only where it found one. Free molecules and solids were relaxed in rev-vdW-DF2 too, in cells and meshes of their own, and each method has one cutoff for them and the slab. Atoms count as bonded within 1.22 times the sum of their covalent radii plus 0.1 Å, and hollows of different stacking aren't told apart. Wavenumbers are with the slab held still, so by the reduced mass the stretch of a bond to one of its atoms is too low, by up to about half where that atom is much the lighter.", "search": "The learned potential PET-MAD relaxed 112 starts, which were made by docking it at random sites. It then tried 96 changes to the lowest. Another learned potential relaxed 144 more starts. DFT relaxed 4 of the proposed structures.", "known_errors": ["Against 9 binding energies of H, O and small molecules on Ru, Rh and Ir, derived from measurements, the mean absolute error was 0.33 eV (29% of the mean size) in rev-vdW-DF2, 0.49 (43%) in r²SCAN+rVV10, 0.33 (29%) in optB88-vdW and 0.29 (25%) in RPBE. In rev-vdW-DF2, all of them were too strong. RPBE's error is mostly that of NH₃ and two alkanes, which it binds too weakly or not at all. In rev-vdW-DF2, 7 differences between them of over 0.2 eV (0.61 on average) were 25% off, and 100% had the right sign. So rev-vdW-DF2 missed our pass mark (0.2 eV and 25%, with differences under 50% off and 85% right in sign). Trends between faces are barely tested. No measured case had a halogen, a precursor or a large ligand, or was on Mo or a compound.", "A random 75 early fragments were searched again, about three times as hard and from another seed. In rev-vdW-DF2 that found a state over 0.1 eV lower (3% of a mean formation energy) in 6 of them, by at most 0.8 eV. The larger ones among them had had about 50 to 65 starts on PET-MAD, where later ones have 112."], "adsorption_energy_eV": {"reaction": "cyclo[CH(CH(CH3)2)CH2CH2CH(CH3)CH2CH2](g) → cyclo[CH(CH(CH3)2)CH2CH2CH(CH3)CH2CH2]*", "rev-vdW-DF2": -1.24, "r²SCAN+rVV10": -1.53, "optB88-vdW": -1.39, "RPBE": 0.43, "range": "1.96 eV, 171% of their mean size (0.29 eV without RPBE)", "signs": "differ, but only by RPBE's"}, "formation_energy_eV": {"reaction": "10 CH4(g) → cyclo[CH(CH(CH3)2)CH2CH2CH(CH3)CH2CH2]* + 10 H2(g)", "rev-vdW-DF2": 4.99, "r²SCAN+rVV10": 5.57, "optB88-vdW": 4.85, "RPBE": 8.48, "range": "3.63 eV, 61% of their mean size (0.72 eV without RPBE)", "signs": "agree"}, "desorption": {"about": "Whole, by detailed balance with an ideal gas, assuming that every collision sticks with no barrier, on 15 sites a nm². It may react sooner. The adsorbate's atoms vibrate harmonically on a rigid slab, with imaginary modes and those under 50 cm⁻¹ raised to that, which understates the entropy of what is loosely bound.", "°C": [200, 300, 400], "rev-vdW-DF2_zero_point_change_on_adsorbing_eV": -0.14, "free_energy_of_adsorption_at_10_Pa_eV": {"rev-vdW-DF2": [-0.05, 0.22, 0.48], "r²SCAN+rVV10": [-0.34, -0.07, 0.19], "optB88-vdW": [-0.19, 0.07, 0.33]}, "log10_rate_constant_per_s": {"rev-vdW-DF2": [3.3, 5.7, 7.4], "r²SCAN+rVV10": [0.2, 3.2, 5.2], "optB88-vdW": [1.8, 4.4, 6.3], "range": [3.1, 2.5, 2.2]}, "unbound_at_this_structure_or_too_weakly_bound_for_a_rate_in": ["RPBE"]}, "in_rev-vdW-DF2": {"bonded": "no bond to the slab", "bonds_to_the_slab_Å": "none, and the nearest contact is 2.05 Å", "own_bonds_Å": {"C1–C5": 1.52, "C5–C7": 1.53, "C7–C10": 1.53, "C10–C13": 1.53, "C13–C15": 1.55, "C15–C17": 1.53, "C15–C21": 1.53, "C13–C25": 1.53, "C5–C28": 1.53, "C25–C28": 1.52}, "bader_charge_e": 0.03, "bader_charges_e": {"C1": 0.02, "C5": 0.05, "C7": 0.04, "C10": 0.03, "C13": 0.05, "C15": 0.06, "C17": 0.02, "C21": 0.02, "C25": 0.04, "C28": 0.04}, "work_function_eV": {"clean": 5.2, "with_it": 4.44}, "largest_move_of_a_slab_atom_Å": 0.03, "wavenumbers_cm-1": "26 38 46 75 78 86 97 128 173 213 220 233 243 245 308 313 364 400 414 440 460 482 549 736 748 791 848 852 870 894 904 924 944 950 992 1000 1011 1042 1066 1083 1092 1118 1132 1137 1169 1180 1204 1208 1214 1239 1255 1262 1268 1278 1305 1312 1336 1347 1350 1361 1368 1374 1409 1421 1422 1431 1435 1437 1442 1459 2513 2520 2592 2644 2847 2888 2891 2912 2922 2927 2928 2932 2976 2982 2985 2988 2990 2996 3013 3016", "structure_Å": "C1 0.00 0.00 3.43; H2 0.94 0.41 3.02; H3 -0.83 0.61 3.04; H4 0.02 0.12 4.53; C5 -0.17 -1.47 3.06; H6 -0.18 -1.53 1.93; C7 -1.50 -2.04 3.53; H8 -1.57 -1.93 4.63; H9 -2.34 -1.46 3.11; C10 -1.67 -3.52 3.16; H11 -1.73 -3.60 2.04; H12 -2.64 -3.89 3.53; C13 -0.51 -4.41 3.63; H14 -0.52 -4.41 4.75; C15 -0.68 -5.88 3.19; H16 -0.70 -5.84 2.05; C17 -2.00 -6.50 3.63; H18 -2.07 -6.50 4.74; H19 -2.05 -7.55 3.30; H20 -2.88 -5.98 3.22; C21 0.50 -6.77 3.57; H22 0.65 -6.76 4.67; H23 0.31 -7.81 3.27; H24 1.44 -6.46 3.09; C25 0.82 -3.81 3.19; H26 1.68 -4.39 3.57; H27 0.89 -3.92 2.07; C28 0.99 -2.33 3.53; H29 1.10 -2.22 4.63; H30 1.94 -1.96 3.09"}, "run_times": ["a search for a fragment's poses with the learned potential PET-MAD (126 atoms): 1,015 s on 16 vCPUs (AMD EPYC).", "relaxations with a learned potential, and not DFT (126 atoms): 41 s on one shared H100.", "rev-vdW-DF2 relaxation of a slab, 5 runs (96 to 126 atoms): 107 to 604 s each on 16 vCPUs (AMD EPYC, Intel Xeon).", "rev-vdW-DF2 single point on a slab, with a search for lower electronic states, 3 runs (96 to 126 atoms): 45 to 494 s each on 16 vCPUs (AMD EPYC, Intel Xeon).", "r²SCAN+rVV10 single point on a slab, with a search for lower electronic states, 2 runs (96 to 126 atoms): 422 to 608 s each on 16 vCPUs (Intel Xeon).", "optB88-vdW single point on a slab, with a search for lower electronic states, 2 runs (96 to 126 atoms): 58 to 77 s each on 16 vCPUs (AMD EPYC).", "RPBE single point on a slab, with a search for lower electronic states, 2 runs (96 to 126 atoms): 39 to 64 s each on 16 vCPUs (AMD EPYC).", "rev-vdW-DF2 force constants of an adsorbate by finite differences in the DFT code, 5 runs (126 atoms): 1,231 to 3,809 s each on 16 vCPUs (AMD EPYC, Intel Xeon)."]}